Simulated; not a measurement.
{"formula": "Pu2Ti2O5S2", "space_group": "I4/mmm", "property": "optical response and colour of a metal", "method": {"name": "r²SCAN", "program": "dft", "known_error": "In our tests on 21 metals, its reflectance near 633 nm missed the measured one by 4 percentage points in the median, but by 19 to 28 in copper, TiN and AuAl₂, and in an earlier test by 38 in VN."}, "notes": ["The spectrum is that of independent particles, without local fields or spin–orbit coupling. The free electrons' damping isn't calculated, but taken as 0.1 eV. The transitions between bands are smeared by 0.1 eV, and their lifetimes, which would smooth peaks and dips, are left out.", "A reflectance is a flat surface's at normal incidence, and the colour is that of its mirror reflection in daylight. They and ε are means over polarisations. The film is free-standing and has that mean ε, and the sunlight is AM1.5G. The sphere is far smaller than the wavelength, and a value for a range is a mean over photon energy.", "These are the figures of the magnetic order that is given, and can change much with that order. The plasma energy and colour can be far off if the moments are false. Correlation, which makes the electrons of a narrow f band heavier, is left out, so the real plasma energies are probably lower. r²SCAN misplaces the f levels of Pu, so the transitions from or to them are unreliable.", "The remaining notes are on the crystal's structure and ground state.", "A partly filled 5f shell has several states in r²SCAN, and a calculation can end in one that is up to 0.1 eV per atom above the lowest, with another gap and another ranking of the magnetic orders.", "r²SCAN puts the filled 5f levels of plutonium too high and the empty ones too low, which can close a gap, and then makes its magnetic order unreliable.", "Without a U, r²SCAN can turn an insulating oxide or halide with moments into a metal.", "r²SCAN can give a metal moments that are too large, or that the real one lacks, and can choose the wrong order."], "caution": "Some of these results are doubtful; see the notes after them.", "values": {"unscreened_plasma_energy_of_free_electrons_eV": null, "polarisation_of_plasmon_and_onset": "none, as they are those of the mean ε", "lowest_plasmon_eV": null, "interband_onset_eV": null, "reflectance_percent": {"450 nm": 20, "550 nm": 19, "633 nm": 18, "650 nm": 18}, "permittivity_at_633_nm": {"ε1": 5.5, "ε2": 1.8}, "interband_ε2": {"0.5 eV": 14, "0.75 eV": 8.6, "1 eV": 7.5, "1.25 eV": 5.2, "1.5 eV": 2.1, "2 eV": 1.7, "3 eV": 1.6, "5 eV": 6.8}, "colour_CIELAB": {"L*": 50, "a*": -2, "b*": -3, "C*": 3}, "sunlight_absorbed_by_an_opaque_piece_percent": 78, "daylight_through_a_10_nm_film_percent": 80, "width_of_hyperbolic_range_eV": 0.0, "absorption_of_a_small_sphere_in_water_um2_per_um3": {"400 to 700 nm": 4.3, "700 to 1350 nm": 7.4}, "mean_interband_ε2_from_800_to_2500_nm": 7.1}, "structure": {"cell": {"a": 3.841, "c": 22.834}, "sites": [["Pu", "4e", 0, 0, 0.3347], ["Ti", "4e", 0, 0, 0.0787], ["O", "2a", 0, 0, 0], ["O", "8g", 0, 0.5, 0.0982], ["S", "4e", 0, 0, 0.2048]], "relaxed_in": "r²SCAN", "starting_structure": "a calculated one from the Open Quantum Materials Database"}, "ground_state": {"method": "r²SCAN", "program": "dft", "energy_above_hull_meV_per_atom": 0, "magnetic_order": "ferromagnetic", "kind_of_order_is_decided_in_this_method": false}, "notes_on_the_results": {"notes": ["In this method it is a semimetal, whose few free carriers depend on how the Fermi level is smeared. Their plasma energy comes out about 0.6 eV (0.7 across c and 0.0 along c), which is too rough to count as a value, and the plasmon gets none either.", "Up to 8 eV, the mean ε₂ of the transitions between bands has local peaks of 14 at 0.5 eV and 7.6 at 5.4 eV. It is already over 1 at 0.3 eV, the lowest energy that is looked at, so no onset is given.", "At 633 nm, depending on the polarisation, it reflects 17% across c and 20% along c, a contrast of 2 points by the unrounded values.", "Between 0.5 and 5 eV, a small sphere of it in water absorbs with its most prominent peak at 1.36 eV, where its cross-section for each volume is 11 μm² per μm³ and ε is 2.0 + 4.1i for the polarisation that absorbs most. By 5 eV that cross-section has risen further, to 29. The sphere's plasmon needs ε₁ near −3.5 and a small ε₂.", "The remaining notes are on the crystal's structure and ground state.", "The ground state's moments on plutonium are the spins alone, without the orbital moments that spin–orbit coupling brings. The real moments on plutonium, and their order, may be quite different, or they may vanish.", "The magnetic order is undecided, since the lowest states are too close to rank with confidence.", "Spin–orbit coupling takes the ground state's density of states at the Fermi level from 0.07 to 0.60 per eV per atom. So large a change may come from a sharp peak, and is then unreliable."]}, "run_times": {"this_property": ["r²SCAN single point with independent-particle optics (11 atoms, 784 k-points, 86 empty bands, k·p interpolation between the k-points, spin-polarised): 8.6 min on 16 vCPUs (AMD EPYC)."]}}